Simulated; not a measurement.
{"formula": "As2O3", "space_group": "P2_1/c", "property": "a calculation that gave no result", "of": "relaxed structure and ground state", "method": {"name": "AM05", "program": "VASP 6.6.1", "in_general": "The crystal is relaxed with density functional theory in VASP, a plane-wave PAW code, using AM05, a GGA functional, with spin. DFT starts from a learned potential's guess (PET-MAD or PET-OMat) where that lies near the starting structure, and from the starting structure too where the guess goes far. A few collinear magnetic orders are tried wherever a moment survives, and the relaxation keeps the starting symmetry unless such an order lowers it. All this is at 0 K, for perfectly ordered crystals, without zero-point energy, spin–orbit coupling, a Hubbard U or long-range dispersion forces. VASP gives the energies, forces and stresses, and our own optimiser moves the atoms and the cell, with the stress corrected for the finite cutoff."}, "notes": ["Its times may leave out other runs that it had begun."], "structure": {"relaxed_in": null, "starting_structure": "a measured one from the Crystallography Open Database", "before_relaxation": {"space_group": "P2_1/c", "cell": {"a": 4.53, "b": 12.99, "c": 6.698, "beta": 128.56}, "sites": [["As", "4e", 0.1459, 0.1496, 0.1416], ["As", "4e", 0.2846, 0.1017, 0.7423], ["O", "4e", 0.01, 0.6025, 0.6613], ["O", "4e", 0.1271, 0.219, 0.5647], ["O", "4e", 0.3156, 0.6381, 0.4608]]}}, "notes_on_the_results": {"notes": ["The electrons did not reach self-consistency."]}, "run_times": {"this_calculation": ["VASP, AM05 single point (20 atoms, 16 k-points, spin-polarised, light settings): 16 min on 32 vCPUs (Intel Xeon).", "The learned potential PET-OMat, finite-difference Hessian to precondition DFT's relaxation, 2 runs (20 atoms): 12 to 13 s each on 4 vCPUs (AMD EPYC).", "VASP, AM05 relaxation, unconverged (20 atoms, 16 k-points, 26 steps): 2.2 h on 32 vCPUs (Intel Xeon).", "VASP, AM05 relaxation, with its SCF unconverged, 2 runs (20 atoms, 12 k-points): 15 to 37 min each on 32 vCPUs (Intel Xeon).", "VASP, check of an input that wasn't run, unfinished: 2 s on 32 vCPUs (Intel Xeon).", "Together these used 107 vCPU-hours."]}}